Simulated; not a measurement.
{"formula": "TlGdTe2", "space_group": "R-3m", "property": "surface energy and band edges", "of": {"face": "(0 0 0 1)", "termination": "half a plane of Tl, with Te at 2.28 Å beneath it as cut"}, "method": {"name": "r²SCAN+rVV10 on a slab, with HSE06 for the band edges that are marked so", "program": "dft", "known_error": "Magnets with a gap are untested, and on ten faces of other crystals ionisation energies were on average 0.8 eV too low in r²SCAN and 0.4 eV off in HSE06, and up to 1.7 and 1.1 too low."}, "notes": ["The slab was started in the crystal's magnetic order, and no other was tried at the face.", "The moments are sizes, for each element's outermost atoms, however deep those lie. Each is within a sphere whose radius is about 0.4 of its atom's shortest bond, so a change in that bond at the face changes the value by that alone.", "The cut leaves half of one plane on each side, and a face that ends in a whole plane can have very different values.", "The cut breaks 17.5 Tl–Te (3.44 Å) bonds per nm², for the two new faces together.", "The slab's atoms weren't shaken in DFT, so any distortion that orders the orbitals at the face may have been missed. In our tests with a U on six faces whose ions have a choice of orbitals, shaking lowered two surface energies, by 12 and 23%.", "The slab is bare and stoichiometric. A learned potential (PET-OMat, with Tb for Gd) chose its cut and starting positions, from which r²SCAN+rVV10 relaxed it, with its middle held. A reconstruction may have been missed.", "The remaining notes are on the crystal's structure and ground state.", "Without spin–orbit coupling, a narrow gap in r²SCAN+rVV10 of a compound of Sb, Te, Hg or Tl can be too wide as well as too narrow.", "With spin–orbit coupling a gap in r²SCAN+rVV10 is usually too narrow, so it needn't be nearer the real one than the gap without.", "r²SCAN+rVV10 can choose the wrong magnetic order, or give one to a crystal that really has none."], "values": {"surface_energy_J_per_m2": 0.32, "ionisation_energy_eV": 3.54, "electron_affinity_eV": 2.7, "ionisation_energy_hse06_eV": 3.47, "electron_affinity_hse06_eV": 2.48, "gap_at_face_eV": 0.84, "tensile_surface_stress_averaged_over_directions_N_per_m": 0.2, "outer_atoms_move_out_from_slab_middle_A": {"Tl": -0.38}, "moment_within_spheres_of_topmost_atoms_μB": {"Gd": 7.03}, "their_moment_within_spheres_in_the_crystal_μB": {"Gd": 7.03}}, "structure": {"cell": {"a": 4.447, "c": 24.242}, "sites": [["Tl", "3a", 0, 0, 0], ["Gd", "3b", 0, 0, 0.5], ["Te", "6c", 0, 0, 0.2392]], "relaxed_in": "r²SCAN+rVV10", "starting_structure": "a calculated one from the Materials Project", "slab": {"atoms": 24, "thickness_A": 24.2, "surface_cell": {"a": 4.45, "b": 7.7, "gamma": 90.0}}}, "ground_state": {"method": "r²SCAN+rVV10", "program": "dft", "energy_above_hull_meV_per_atom": 0, "magnetic_order": "antiferromagnetic"}, "notes_on_the_results": {"notes": ["The values leave out spin–orbit coupling, which takes the crystal's gap from 0.84 to 0.73 eV, and can move both band edges."]}, "run_times": {"this_property": ["The learned potential PET-OMat, first guess at the structure, which DFT may not use (8 atoms): 10 s on 4 vCPUs (AMD EPYC).", "The learned potential PET-OMat, screening and relaxations of candidate slabs, 3 runs (at most 96 atoms): from 36 s (1 face) to 2.9 min (13 faces) on 16 vCPUs, summing to 4.2 min.", "r²SCAN+rVV10 relaxation in a fixed cell, 6 runs (spin-polarised, cell with vacuum): from 25 s (16 atoms, 15 k-points, 5 steps) to 4.1 min (64 atoms, 6 k-points, 4 steps) on 16 vCPUs (AMD EPYC), summing to 9.9 min.", "r²SCAN+rVV10 single point, 12 runs (spin-polarised): from 13 s (8 atoms, 132 k-points) to 4.6 min (64 atoms, 12 k-points, cell with vacuum) on 16 vCPUs (AMD EPYC), summing to 13 min.", "r²SCAN+rVV10 single point with band energies, 3 runs (spin-polarised, cell with vacuum): from 84 s (24 atoms, 28 k-points, bands at 26 k-points) to 8.0 min (64 atoms, 12 k-points, bands at 17 k-points) on 16 vCPUs (AMD EPYC), summing to 11 min.", "r²SCAN+rVV10 single point with band energies, 2 runs (8 atoms, bands at 1 k-point, spin-polarised): 16 s (30 k-points) and 27 s (80 k-points) on 4 vCPUs (AMD EPYC).", "HSE06 single point with band energies, 2 runs (8 atoms, 30 k-points, bands at 4 k-points, spin-polarised): 45 to 47 s each on 16 vCPUs (AMD EPYC).", "PBEsol+U single point, 2 runs (8 atoms, 12 k-points, spin-polarised): 7 to 8 s each on 4 vCPUs (AMD EPYC).", "PBEsol+U search for the lowest filling of the orbitals (8 atoms, 12 k-points, spin-polarised, light settings): 4 s on 4 vCPUs (AMD EPYC).", "HSE06 single point, 3 runs (spin-polarised, cell with vacuum): from 2.5 min (16 atoms, 12 k-points) to 8.4 min (48 atoms, 4 k-points) on 16 vCPUs (AMD EPYC), summing to 14 min.", "Together these used 15 vCPU-hours.", "These runs were for 3 cuts of its faces together."]}}